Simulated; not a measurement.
{"title": "The resistivity that dilute Ga adds to Mo", "method": "Plane-wave PAW DFT in our DFT code, at 570 eV with a Fermi–Dirac smearing of 0.1 eV. In a small cell of 64 sites, r²SCAN relaxed each defect from one or more shaken starts with no symmetry, and the lowest end was searched for lower electronic and magnetic states in each functional but LAK, which is run without spin, and only where r²SCAN finds no moment. A moment that gains under 0.01 eV is dropped. That form, and up to two within 0.2 eV of it, were then relaxed with their symmetry held in a large cell of 216 sites at the crystal's own lattice, which chose between them. The resistivity is that of a lone defect in the infinite metal, to all orders in the large cell's self-consistent potential (on 4×4×4 k-points), and is averaged over its equivalent sites and orientations. One at.% is one defect for each 100 of the crystal's atoms. PBEsol, RPBE and LAK take the same structure, scaled to their own volume of the crystal. It's the cold, dilute limit, with no phonons, clusters or Kondo effect, and with no spin–orbit coupling unless that is named.", "our tests": "In our r²SCAN tests on about ten symmetric defects in six good metals, a denser mesh or a smearing of 0.04 eV changed the resistivity by at most 2%, and a cell of half the size by at most 4% (or 5% for one very weak scatterer). On 28 impurities' places, about twice as many fresh starts of the same kinds found nothing lower by more than about 0.01 eV, but other kinds of start often did. The functionals' spread is no bound on the error. Where H, B, C, N, O, F, P, S, Cl or Ar stands for a host atom, it was also searched from farther off that site. That found a lower form or pair at about one site in five, as their records say. Other guests had that search only in a few roomy hosts. About 600 of the searched sites also had a wider search in VASP, which led to a still lower form or pair at about 4% of them, so some of the rest probably have one too.", "lab check": "This method passed its lab check on elemental metals. The main method differed from the measured residual resistivities of 67 solutes and vacancies, in 12 elemental metals, by 30% on average, where our limit for passing is 35%. The 6 vacancies were off by a factor of 1.6 on average (5 too high), and the 12 solutes in cobalt by a factor of 1.6 on average (11 too low). The worst was a magnetic solute, too low by a factor of 4.9 in r²SCAN, but within a quarter in three other functionals. The main method differed from 6 less certain values, among them Ru's only two, by a factor of 2.3 on average. We found no measurement for Rh, Ir or a compound.", "host": {"formula": "Mo", "structure": "bcc", "space group": "Im-3m (229)", "a, b and c in r²SCAN, Å": [3.151, 3.151, 3.151]}, "defects": [{"defect": "Ga on the Mo site", "the added resistivity in the dilute limit, in µΩ·cm per at.%, as a mean over directions": {"r²SCAN": 6.07, "PBEsol": 5.58, "RPBE": 5.85, "LAK": 6.92}, "the methods' range, as % of their mean": 22, "that resistivity from the small cell, in r²SCAN": {"relaxed": 6.05, "with the host's atoms left on their sites": 6.0}, "the relaxed defect, in r²SCAN": {"nearest atoms' distances from it, Å (and those of their sites in the perfect crystal)": ["8 Mo at 2.76 (2.73)", "6 Mo at 3.11 (3.15)"], "largest move of a host atom, Å": 0.04, "swelling of the crystal at a fixed number of sites, Å³, from the stress": -1.4, "Bader charge, e": -0.21}, "search": {"starts": 1}, "doubts": ["Some of these results are doubtful; see the notes after them."], "notes_on_the_results": {"doubts": ["Its r²SCAN energy of formation is about 0.3 eV lower than in the small cell, and so may not have converged."]}}], "series": ["The resistivity of Ga in place of an atom in conductors for wiring", "The resistivity of foreign atoms on the Mo site of Mo"], "structures, in r²SCAN": {"crystal": {"primitive vectors, Å": [[-1.5755, 1.5755, 1.5755], [1.5755, -1.5755, 1.5755], [1.5755, 1.5755, -1.5755]], "atoms, Å": ["Mo 0 0 0"], "supercell, in primitive vectors": [[6, 0, 0], [0, 6, 0], [0, 0, 6]]}, "Ga on the Mo site": {"place in the crystal, Å": [0.0, 0.0, 0.0], "nearest atoms, from there": ["Ga 0 0 0", "Mo 1.594 1.594 -1.594", "Mo -1.594 -1.594 1.594", "Mo 1.594 -1.594 1.594", "Mo -1.594 1.594 -1.594", "Mo -1.594 1.594 1.594", "Mo 1.594 1.594 1.594", "Mo 1.594 -1.594 -1.594", "Mo -1.594 -1.594 -1.594", "Mo 3.109 0 0", "Mo -3.109 0 0", "Mo 0 3.109 0", "Mo 0 0 3.109", "Mo 0 -3.109 0", "Mo 0 0 -3.109", "Mo 0 -3.156 3.156", "Mo 0 3.156 -3.156", "Mo -3.156 0 3.156", "Mo 3.156 3.156 0", "Mo 3.156 0 3.156", "Mo -3.156 3.156 0", "Mo 0 3.156 3.156", "Mo 0 -3.156 -3.156", "Mo 3.156 0 -3.156", "Mo 3.156 -3.156 0", "Mo -3.156 0 -3.156", "Mo -3.156 -3.156 0"]}}, "run_times": ["r²SCAN relaxation of the perfect crystal in our DFT code (1 atoms): 5 s on 8 vCPUs (AMD EPYC).", "r²SCAN relaxations from several starts, without symmetry, in our DFT code (64 atoms): 1,198 s on 16 vCPUs (AMD EPYC).", "r²SCAN search for lower electronic states in our DFT code (64 atoms): 765 s on 16 vCPUs (Intel Xeon).", "PBEsol stresses of the perfect crystal, for its volume, in our DFT code (1 atoms): 10 s on 8 vCPUs (AMD EPYC).", "PBEsol search for lower electronic states in our DFT code (64 atoms): 135 s on 16 vCPUs (AMD EPYC).", "RPBE stresses of the perfect crystal, for its volume, in our DFT code (1 atoms): 6 s on 8 vCPUs (AMD EPYC).", "RPBE search for lower electronic states in our DFT code (64 atoms): 120 s on 16 vCPUs (AMD EPYC).", "r²SCAN relaxation in our DFT code (216 atoms): 448 s on 16 vCPUs (Intel Xeon).", "r²SCAN residual resistivity in our DFT code, 3 runs (64 to 216 atoms): 44 to 525 s each on 16 vCPUs (AMD EPYC, Intel Xeon).", "PBEsol residual resistivity in our DFT code (216 atoms): 271 s on 16 vCPUs (AMD EPYC).", "RPBE residual resistivity in our DFT code (216 atoms): 447 s on 16 vCPUs (AMD EPYC).", "LAK stresses of the perfect crystal, for its volume, in our DFT code (1 atoms): 7 s on 8 vCPUs (AMD EPYC).", "LAK residual resistivity in our DFT code (216 atoms): 972 s on 16 vCPUs (Intel Xeon).", "r²SCAN single point on the perfect supercell in our DFT code, 2 runs (64 to 216 atoms): 11 to 58 s each on 16 vCPUs (AMD EPYC).", "PBEsol single point on the perfect supercell in our DFT code (216 atoms): 51 s on 16 vCPUs (AMD EPYC).", "RPBE single point on the perfect supercell in our DFT code (216 atoms): 58 s on 16 vCPUs (AMD EPYC).", "r²SCAN stresses of the perfect crystal, for its volume, in our DFT code (1 atoms): 6 s on 8 vCPUs (AMD EPYC)."]}